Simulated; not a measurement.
{"formula": "SrMoO4", "space_group": "I4_1/a", "property": "quasiparticle band gap", "method": {"name": "G₀W₀ from r²SCAN, without phonons or spin–orbit coupling, but for the values that name the coupling", "program": "dft", "known_error": "In our tests on 47 oxides of early transition metals, G₀W₀ from r²SCAN was nearly always too wide: by 0.3 eV on average against ten band gaps, and by 1.2 against 37 edges of absorption. With Ti, V or Cr that is probably partly because our basis is incomplete."}, "notes": ["For the gap with spin–orbit coupling, each band edge is moved as the coupling moves it in r²SCAN.", "Excitons absorb light below this gap: by some tens of meV in a covalent semiconductor, by up to several tenths of an eV in an oxide, and by 1 to 4 eV where molecular ions or separate groups, such as NO₂⁻ or VO₄³⁻, hold them.", "The DFT code gives the quasiparticle levels, and our own scripts extrapolate them in plane waves and k-points and interpolate them onto a denser mesh of k-points."], "caution": "Some of these results are doubtful; see the notes after them.", "values": {"band_gap_eV": 6.23, "gap_type": "direct, or nearly so", "valence_top_at": "Γ", "conduction_bottom_at": "Γ", "least_direct_gap_eV": 6.23, "numerical_error_eV": 0.06, "quasiparticle_weight_at_valence_top": 0.76, "quasiparticle_weight_at_conduction_bottom": 0.8, "gap_between_the_same_states_in_r²SCAN_eV": 4.16, "gap_between_the_same_states_with_bare_exchange_eV": 14.5, "band_gap_with_spin_orbit_eV": 6.22, "least_direct_gap_with_spin_orbit_eV": 6.22}, "structure": {"origin_choice": 2, "cell": {"a": 5.411, "c": 11.987}, "sites": [["Sr", "4a", 0, 0.25, 0.125], ["Mo", "4b", 0, 0.25, 0.625], ["O", "16f", 0.138, 0.0137, 0.7065]], "relaxed_in": "r²SCAN", "starting_structure": "a measured one from the Crystallography Open Database"}, "ground_state": {"method": "r²SCAN", "program": "dft", "energy_above_hull_meV_per_atom": 0, "band_gap_eV": 4.16, "magnetic_order": "none"}, "notes_on_the_results": {"notes": ["Other k-points, in another valley or along a flat band, lie so near an edge in energy that whether the gap is direct is too close to tell.", "On 32 k-points, with the screening and the empty bands cut off at 100 eV, G₀W₀'s gap is an unconverged 6.12 eV. Extrapolating the mesh, from 16 and 32 points, changes that by 0.00 eV. Extrapolating the basis, by runs with harder PAW files and cutoffs of up to 260 eV on a coarser mesh, and by a remainder that is fitted to higher cutoffs in small cells, changes it by +0.11 eV. The numerical error is about ±0.06 eV, mostly from the basis.", "Spin–orbit coupling changes r²SCAN's gap by under 0.02 eV.", "The remaining notes are on the crystal's structure and ground state.", "Learned potentials relaxed some other structures of this formula and put them higher, and DFT didn't calculate them, so one may still be lower."]}, "run_times": {"this_property": ["G₀W₀@r²SCAN quasiparticle energies with their ground state, 5 runs (12 atoms): from 23 s (4 k-points, 446 bands, 100 eV screening cutoff) to 6.2 min (32 k-points, 446 bands, 100 eV screening cutoff) on 4 vCPUs (Intel Xeon), summing to 13 min.", "G₀W₀@r²SCAN quasiparticle energies with their ground state (12 atoms, 4 k-points, 1,718 bands, 260 eV screening cutoff): 3.5 min on 16 vCPUs (AMD EPYC).", "r²SCAN single point with band energies (12 atoms, 75 k-points, bands at 5 k-points): 3 s on 4 vCPUs (Intel Xeon).", "r²SCAN+SOC single point with band energies (12 atoms, 75 k-points, with a search for the band edges): 2.0 min on 4 vCPUs (Intel Xeon 6975P-C).", "Together these used 1.9 vCPU-hours."]}}